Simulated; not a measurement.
{"material": "LiRuIn2", "space_group": "Fm-3m (225)", "method": "Plane-wave PAW DFT in our DFT code, on a perfect, fully ordered crystal, which may really be disordered, or stable only at another pressure or temperature. The main method, r²SCAN, relaxed it at 0 K within its space group, and searched its primitive cell for a lower electronic or magnetic state. Its Fermi surface is in r²SCAN, PBEsol, LAK (the meta-GGA of Lebeda, Aschebrock and Kümmel), HSE06 and r²SCAN with spin–orbit coupling, all from that structure and any moments, with no further search. Spin–orbit coupling is left out unless it's named. The interpolated bands were cut into sheets at a row of energies, for a thermal mean at 295 K, and Chambers's formula was summed over the electrons' semiclassical orbits on them, without magnetic breakdown. Except in any section on phonons, the scattering isn't calculated. Every state is assumed to have either the same mean free path λ or the same relaxation time, whose size then cancels from the weak-field Hall coefficient.", "definitions": "The Hall tensor R is that of E = (R B) × J, and is negative for electrons. Its mean is a third of its trace. The Hall density is 1/|eR|, from that mean, and counts the carriers only for a single round pocket. ρλ is the resistivity times an equal path, and its mean is that of the mean conductivity. The Hall mobility is the size of the mean R over the mean resistivity, so in an anisotropic metal it mixes directions. It's left out where the anisotropy is extreme, or puts it above the mobility for every choice of axes. The ballistic conductance is per area of the named plane. x lies along a, y in the plane of a and b, and z at right angles to both.", "tests": "Our tests, as shares of a Hall tensor's largest component (or of 0.5e-10 m³/C, if that is more), for assumed scattering: in the main method, finer meshes and sheets moved about 4,000 metals' tensors at 0 K by a median 0.3%, about one in 100 by over 10%, and the worst by 56%. Our own sum over the triangles stands in for the orbits where the usual sheets failed, where ρλ differs over tenfold between directions, or where the tensors at 0 and 295 K lie very far apart. In PBEsol, VASP with BoltzTraP2 repeated 131 cells of up to 8 atoms within a median 2.5% for equal paths and 5% for equal times, though a tenth were over about 20% off, and the worst 73%. The finer settings moved the mean transverse magnetoresistance at 100 T nm by a median 0.3% of itself and up to 20%, where it's over 0.001%. HSE06's k-mesh is twice as coarse as the others', and neither it nor the phonons' meshes were tested.", "lab_check": "Our Hall coefficients missed their lab check, which was fixed beforehand for equal paths. In 15 nonmagnetic compounds at room temperature, two of them silicides and none an aluminide, the main method's differed from the measured ones by a median 59%, with one sign wrong, and 5 of 14 elements' signs were wrong too. For equal times the compounds' differed by 57%, with no sign wrong. With the phonons' own scattering they differed by 39%, with no sign wrong, in the 14 that gave a value. Most of the measurements are of films or were read off figures, and three doubtful ones were left out. Other studies of three of our worst misses, which we looked for only afterwards, differ from those used by up to tenfold and lie nearer to ours, so these figures may overstate our errors up to twofold.", "series": ["Crystals in Fm-3m with 2 In, 1 Li and 1 X in the primitive cell: Hall coefficients"], "doubts": ["Some of these results are doubtful; see the notes after them."], "with_the_phonons'_scattering": {"method": "The linearised Boltzmann equation was solved at 295 K, at each functional's own 0 K lattice and without spin–orbit coupling, with harmonic phonons and their couplings from density-functional perturbation theory. It leaves out thermal expansion, anharmonicity, defects and all other scattering. The mean free path is ρλ over the resistivity, averaged over three axes.", "by_method": {"r²SCAN": {"Hall_coefficient_1e-10_m3_C": 0.488, "resistivity_uohm_cm": 11.3, "mean_free_path_nm": 8.79, "Hall_mobility_cm2_V_s": 4.3, "cell_lengths_A": [6.466, 6.466, 6.466]}, "PBEsol": {"Hall_coefficient_1e-10_m3_C": 0.434, "resistivity_uohm_cm": 10.2, "mean_free_path_nm": 9.65, "Hall_mobility_cm2_V_s": 4.3, "cell_lengths_A": [6.426, 6.426, 6.426]}, "RPBE": {"Hall_coefficient_1e-10_m3_C": 0.462, "resistivity_uohm_cm": 11.9, "mean_free_path_nm": 8.66, "Hall_mobility_cm2_V_s": 3.9, "cell_lengths_A": [6.584, 6.584, 6.584]}}, "the_resistivity's_lab_check": "This method missed its lab check. At room temperature the main method differed from the measured phonon-limited resistivities of 10 compounds by a factor of 1.6 on average (7 too low). Studies of one compound can differ by 70%. It differed from 16 less certain values, most of which include defects' resistance, by a factor of 1.9 on average (15 too low)."}, "Hall_coefficient_at_295_K_for_assumed_scattering_1e-10_m3_C": {"r²SCAN": {"equal_mean_free_paths": -0.567, "equal_relaxation_times": 0.714}, "PBEsol": {"equal_mean_free_paths": -0.564, "equal_relaxation_times": 0.726}, "LAK": {"equal_mean_free_paths": -0.557, "equal_relaxation_times": 0.661}, "HSE06": {"equal_mean_free_paths": -0.533, "equal_relaxation_times": 0.642}, "r²SCAN with spin–orbit coupling": {"equal_mean_free_paths": -0.573, "equal_relaxation_times": 0.76}}, "its_mean_for_equal_paths": {"sign": "All 5 methods with a value have it negative, though they share that assumption.", "range_across_methods_1e-10_m3_C": 0.04, "as_percent_of_their_mean_size": 7.2, "equal_times_give_the_opposite_sign_in": ["r²SCAN", "PBEsol", "LAK", "HSE06", "r²SCAN with spin–orbit coupling"]}, "by_band_in_r²SCAN_for_equal_paths": {"about": "The bands near the Fermi level, upwards in energy, but for those with next to no part. Two that a screw axis sticks together on a face of the zone count as one.", "bands": [{"percent_of_the_conductivity": 22.1, "part_of_the_mean_Hall_coefficient_1e-10_m3_C": 0.658}, {"percent_of_the_conductivity": 45.9, "part_of_the_mean_Hall_coefficient_1e-10_m3_C": 0.183}, {"percent_of_the_conductivity": 32.0, "part_of_the_mean_Hall_coefficient_1e-10_m3_C": -1.41}]}, "magnetoresistance": {"about": "The rise of the resistivity in a field, in % and to no finer than 0.001, for equal paths. It depends only on the field times the path. A mean is over fields and currents along x, y and z. These values have no lab check.", "transverse_mean": {"r²SCAN": {"100 T nm": 0.39, "1000 T nm": 16.0}, "PBEsol": {"100 T nm": 0.4, "1000 T nm": 16.0}, "LAK": {"100 T nm": 0.39, "1000 T nm": 16.0}, "HSE06": {"100 T nm": 0.38, "1000 T nm": 16.0}, "r²SCAN with spin–orbit coupling": {"100 T nm": 0.31, "1000 T nm": 16.0}}, "longitudinal_mean": {"r²SCAN": {"100 T nm": 0.22, "1000 T nm": 7.8}, "PBEsol": {"100 T nm": 0.23, "1000 T nm": 7.9}, "LAK": {"100 T nm": 0.22, "1000 T nm": 7.6}, "HSE06": {"100 T nm": 0.22, "1000 T nm": 7.8}, "r²SCAN with spin–orbit coupling": {"100 T nm": 0.17, "1000 T nm": 7.3}}}, "Fermi_surface": {"r²SCAN": {"rho_lambda_1e-16_ohm_m2": 9.9, "mean_speed_1e5_m_s": 7.47, "ballistic_conductance_1e15_S_m2": {"(001)": 0.767, "(110)": 0.756, "(111)": 0.744}}, "PBEsol": {"rho_lambda_1e-16_ohm_m2": 9.94, "mean_speed_1e5_m_s": 7.13, "ballistic_conductance_1e15_S_m2": {"(001)": 0.765, "(110)": 0.751, "(111)": 0.74}}, "LAK": {"rho_lambda_1e-16_ohm_m2": 9.89, "mean_speed_1e5_m_s": 7.51, "ballistic_conductance_1e15_S_m2": {"(001)": 0.765, "(110)": 0.757, "(111)": 0.745}}, "HSE06": {"rho_lambda_1e-16_ohm_m2": 9.73, "mean_speed_1e5_m_s": 8.61, "ballistic_conductance_1e15_S_m2": {"(001)": 0.783, "(110)": 0.768, "(111)": 0.755}}, "r²SCAN with spin–orbit coupling": {"rho_lambda_1e-16_ohm_m2": 10.0, "mean_speed_1e5_m_s": 7.35, "ballistic_conductance_1e15_S_m2": {"(001)": 0.754, "(110)": 0.746, "(111)": 0.735}}}, "at_0_K": {"Hall_coefficient_1e-10_m3_C": {"r²SCAN": {"equal_mean_free_paths": -0.581, "equal_relaxation_times": 0.707}}, "largest_change_of_a_component_with_finer_meshes_and_sheets_in_r²SCAN": {"equal_mean_free_paths": {"1e-10_m3_C": 0.001, "percent_of_the_largest_component": 0.1}, "equal_relaxation_times": {"1e-10_m3_C": 0.0, "percent_of_the_largest_component": 0.1}}}, "copper_calculated_likewise": {"Hall_coefficient_at_295_K_1e-10_m3_C": {"with_the_phonons'_scattering": {"r²SCAN": -0.399, "PBEsol": -0.389, "RPBE": -0.477}, "equal_mean_free_paths": {"r²SCAN": -0.357, "PBEsol": -0.358, "LAK": -0.35, "HSE06": -0.375}, "equal_relaxation_times": {"r²SCAN": -0.452, "PBEsol": -0.453, "LAK": -0.444, "HSE06": -0.472}}, "transverse_magnetoresistance_at_100_T_nm_percent": {"r²SCAN": 0.027, "PBEsol": 0.027, "LAK": 0.027, "HSE06": 0.028}}, "structure_in_r²SCAN": {"conventional_cell": {"lengths_A": [6.4656, 6.4656, 6.4656], "angles_deg": [90.0, 90.0, 90.0]}, "primitive_vectors_A": [[0.0, 3.2328, 3.2328], [3.2328, 0.0, 3.2328], [3.2328, 3.2328, 0.0]], "fractional_sites": [["Li", 0.0, 0.0, 0.0], ["Ru", 0.5, 0.5, 0.5], ["In", 0.25, 0.25, 0.25], ["In", 0.75, 0.75, 0.75]]}, "notes_on_the_results": {"doubts": ["The mean Hall coefficient's sign depends on the scattering: r²SCAN's for equal paths is the opposite of that for equal times and the phonons' own scattering in r²SCAN, PBEsol and RPBE, and so may be wrong."]}, "run_times": ["r²SCAN relaxation of the crystal, with a search for lower electronic states, in our DFT code (4 atoms): 33 s on 32 vCPUs (AMD EPYC 9755).", "r²SCAN Fermi sheets at 295 K, with their orbits in a magnetic field, in our DFT code (4 atoms): 138 s on 16 vCPUs (Intel Xeon).", "r²SCAN Fermi sheets at 0 K, with their orbits in a magnetic field, in our DFT code, 2 runs (4 atoms): 26 to 43 s each on 16 vCPUs (AMD EPYC, Intel Xeon).", "PBEsol Fermi sheets at 295 K, with their orbits in a magnetic field, in our DFT code (4 atoms): 106 s on 16 vCPUs (Intel Xeon).", "LAK Fermi sheets at 295 K, with their orbits in a magnetic field, in our DFT code (4 atoms): 77 s on 16 vCPUs (AMD EPYC).", "HSE06 Fermi sheets at 295 K, with their orbits in a magnetic field, in our DFT code (4 atoms): 85 s on 16 vCPUs (AMD EPYC).", "r²SCAN with spin–orbit coupling Fermi sheets at 295 K, with their orbits in a magnetic field, in our DFT code (4 atoms): 76 s on 16 vCPUs (Intel Xeon).", "r²SCAN phonons and their Hall coefficient, in our DFT code (4 atoms): 440 s on 32 vCPUs (AMD EPYC).", "PBEsol relaxation of the crystal, with a search for lower electronic states, in our DFT code (4 atoms): 17 s on 32 vCPUs (AMD EPYC).", "PBEsol phonons and their Hall coefficient, in our DFT code (4 atoms): 740 s on 32 vCPUs (AMD EPYC 9755).", "RPBE relaxation of the crystal, with a search for lower electronic states, in our DFT code (4 atoms): 37 s on 32 vCPUs (AMD EPYC 9755).", "RPBE phonons and their Hall coefficient, in our DFT code (4 atoms): 667 s on 32 vCPUs (AMD EPYC 9755)."]}